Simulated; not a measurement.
{"formula": "TaNbSi2As2", "space_group": "P4mm", "property": "surface energy and work function", "of": {"face": "(0 0 1)", "terminations": ["As, with Nb at 1.05 Å beneath it as cut", "As, with Ta at 1.04 Å beneath it as cut"]}, "method": {"name": "r²SCAN on a slab", "program": "dft", "known_error": "In our r²SCAN tests, work functions were 0.2 eV too low on average and up to 0.7 (37 faces of 16 crystals), and five elements' mean surface energies within 21% of measurement; compounds' are untested."}, "notes": ["The surface stress is rough: in our test on one face of a metal, it went from 0.8 to 1.9 N/m with the mesh and the thickness.", "The slab's two sides differ, so its energy and stress are their means, and any pair of numbers is in the order of the terminations.", "The slab is bare and stoichiometric. A learned potential (PET-OMat) chose its cut and starting positions, from which r²SCAN relaxed it, with its middle held. A reconstruction may have been missed, and no other thickness was tried.", "The values leave out spin–orbit coupling."], "structure": {"cell": {"a": 3.502, "c": 7.893}, "sites": [["Ta", "1a", 0, 0, 0], ["Nb", "1b", 0.5, 0.5, 0.4911], ["Si", "2c", 0.5, 0, 0.7462], ["As", "1a", 0, 0, 0.3582], ["As", "1b", 0.5, 0.5, 0.1322]], "relaxed_in": "r²SCAN", "starting_structure": "a calculated one from the Open Quantum Materials Database", "slab": {"atoms": 12, "thickness_A": 15.8, "surface_cell": {"a": 3.5, "b": 3.5, "gamma": 90.0}}}, "values": {"mean_surface_energy_J_per_m2": 0.94, "work_function_eV": [5.15, 5.21], "mean_tensile_surface_stress_averaged_over_directions_N_per_m": 2.1, "outer_atoms_move_out_from_slab_middle_A": [{"As": -0.01}, {"As": 0.03}]}, "ground_state": {"method": "r²SCAN", "program": "dft", "energy_above_hull_meV_per_atom": 0, "magnetic_order": "none"}, "notes_on_the_results": {"notes": ["The cut breaks 8.2 Nb–As (2.83 Å) and 8.2 Ta–As (2.83 Å) bonds per nm², besides 32.6 As–As (3.05 Å) contacts, for the two new faces together."]}, "run_times": {"this_property": ["The learned potential PET-OMat, first guess at the structure, which DFT may not use (6 atoms): 9 s on 4 vCPUs (AMD EPYC).", "The learned potential PET-OMat, screening and relaxations of candidate slabs, 3 runs (at most 112 atoms): from 38 s (1 face) to 2.6 min (12 faces) on 16 vCPUs (AMD EPYC), summing to 4.0 min.", "r²SCAN relaxation in a fixed cell, 5 runs (cell with vacuum): from 18 s (12 atoms, 121 k-points, 5 steps) to 96 s (60 atoms, 30 k-points, 7 steps) on 16 vCPUs, summing to 5.4 min.", "r²SCAN single point, 4 runs: from 30 s (6 atoms, 2,304 k-points) to 89 s (6 atoms, 2,352 k-points) on 4 vCPUs (Intel Xeon), summing to 3.6 min.", "r²SCAN single point, 6 runs: from 26 s (12 atoms, 1,216 k-points) to 3.0 min (48 atoms, 64 k-points, cell with vacuum) on 16 vCPUs, summing to 8.2 min.", "Together these used 4.9 vCPU-hours.", "These runs were for 5 cuts of its faces together."]}}